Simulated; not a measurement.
{"formula": "WMnCo2", "space_group": "P4/mmm", "property": "electric field gradients and quadrupole couplings", "method": {"name": "r²SCAN", "program": "dft", "known_error": "In our tests on 74 crystals, none a known magnet or with a U, 83 quadrupole couplings lay typically 10% from the measured ones, but small ones can be far off, and in four salts with nearly degenerate d orbitals Fe's Mössbauer splittings were mostly 1.6 to 3 times too large."}, "notes": ["The gradients are for atoms at rest. Vzz is the tensor's principal value of largest size. A coupling is the size of eQVzz/h, for the isotope's tabulated quadrupole moment Q (Stone, IAEA, INDC(NDS)-0833, 2021).", "Spin–orbit coupling is left out, which can move the gradients at and beside W. In our tests it moved some heavy elements' by next to nothing, and Bi's in Bi₂Se₃ by over half.", "We haven't compared a gradient at W with measurement, so the known error doesn't cover it.", "The gradients are those of the magnetic state, whose order, uneven filling of the orbitals or slight distortion can give a site a gradient or an asymmetry that the structure's symmetry forbids. Where it makes a site's atoms differ, the largest is given. An NQR line leaves out the hyperfine field of that order, which would split it.", "The remaining notes are on the crystal's structure and ground state.", "r²SCAN puts the magnetic metals Cr, Fe and Co too low in energy beside many of their compounds, so one that has been made can seem unstable, most of all where that element is among its competing phases.", "r²SCAN can give a metal moments that are too large, or that the real one lacks, and can choose the wrong order."], "caution": "Some of these results are doubtful; see the notes after them.", "structure": {"cell": {"a": 4.22, "c": 2.878}, "sites": [["W", "1a", 0, 0, 0], ["Mn", "1c", 0.5, 0.5, 0], ["Co", "2e", 0, 0.5, 0.5]], "relaxed_in": "r²SCAN", "starting_structure": "a calculated one from the Alexandria database"}, "values": {"sites": {"W": {"Vzz_1e21_V_per_m2": -10.0, "asymmetry": 0.0}, "Mn": {"Vzz_1e21_V_per_m2": 0.46, "asymmetry": 0.0, "isotope": "55Mn", "quadrupole_coupling_size_MHz": 3.64, "highest_NQR_line_MHz": 1.09}, "Co": {"Vzz_1e21_V_per_m2": 0.64, "asymmetry": 0.12, "Vzz_axis": "at right angles to c", "isotope": "59Co", "quadrupole_coupling_size_MHz": 6.51, "highest_NQR_line_MHz": 1.39}}}, "ground_state": {"method": "r²SCAN", "program": "dft", "energy_above_hull_meV_per_atom": 117, "magnetic_order": "ferromagnetic"}, "notes_on_the_results": {"notes": ["Among the atoms of Co, Vzz lies along 2 different directions.", "By Löwdin's projections, Co's d orbitals hold 7.74 electrons, and dxy + dx²−y² − (dxz + dyz)/2 − dz² is +0.11, with z along the axis of Vzz. These counts move charge from anions to cations, so they compare only between sites with like neighbours, and to about 0.03 electron. A positive imbalance makes Vzz more positive, but uneven p orbitals, which aren't counted, often outweigh it.", "At W and Mn, a coarser mesh of k-points may change the gradient by up to a quarter, or by 0.04 × 10²¹ V/m² where it is small.", "The remaining notes are on the crystal's structure and ground state.", "The crystal's relaxation moved far from the starting structure."]}, "run_times": {"this_property": ["r²SCAN single point with electric field gradients, 2 runs (4 atoms, spin-polarised): 37 s (7,448 k-points) and 89 s (19,494 k-points) on 16 vCPUs (AMD EPYC).", "r²SCAN single point (4 atoms, 3,872 k-points, spin-polarised): 52 s on 4 vCPUs (AMD EPYC).", "Together these used 37 vCPU-minutes."]}}